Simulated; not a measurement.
{"formula": "ZrO2", "space_group": "Fm-3m", "property": "the electronic and static permittivities, Born charges and optical vibrations at Γ", "method": {"name": "the dielectric response, starting from the crystal as relaxed in PBE+D3", "program": "our DFT code", "run_in": "PBE+D3", "as_run": ["Our DFT code calculated the response to a field and the vibrations at Γ by perturbation theory in PBE+D3, for the relaxed crystal."], "by_quantity": ["birefringence: PBE+D3, of the electrons alone, at long wavelengths; in size", "refractive index: PBE+D3, of the electrons alone, at long wavelengths"], "in_general": "Perturbation theory gives the electronic permittivity and, except in most magnets, the Born charges. Where it can't take the ground state's functional, another stands in. Harmonic vibrations give the ions' part. Against measurements, r²SCAN's electronic permittivity was typically 5% off (HSE06's 2%), at worst 31% high or 66% low, and the top frequency 3%. Across 120 crystals, r²SCAN's static permittivity was typically 4% off below 20, and 21% above. Our DFT code gives the electrons' response and force constants. A repeat uses VASP. Our own scripts take slopes where runs give only forces or Berry phases, impose symmetry and sum rules, find the modes, and apply Gonze and Lee's formulas.", "caveats": ["Pure ZrO₂ is cubic only when very hot. Cubic crystals measured at room temperature usually hold Y or Ca, with O vacancies. This is the pure oxide."]}, "notes": ["Our DFT code calculated the response to a field and the vibrations at Γ by perturbation theory in PBE+D3, for the relaxed crystal."], "structure": {"cell": {"a": 5.088}, "sites": [["Zr", "4a", 0, 0, 0], ["O", "8c", 0.25, 0.25, 0.25]], "relaxed_in": "PBE+D3", "starting_structure": "a measured one from the Crystallography Open Database"}, "values": {"electronic_permittivity": 5.79, "static_permittivity": 42.8, "refractive_index": 2.407, "birefringence": 0, "lowest_optical_vibration_at_Γ_in_cm⁻¹": 237, "highest_vibration_at_Γ_without_the_longitudinal_shift_in_cm⁻¹": 563, "highest_vibration_at_Γ_with_the_longitudinal_shift_in_cm⁻¹": 645}, "notes_on_the_results": {"notes": ["Electronic permittivity ε∞, with the ions held: 5.79. Well below the gap and above the vibrations, the mean gives a refractive index of 2.407.", "Born charges in e, as means over directions: Zr +5.75, O −2.87.", "Static permittivity, with the ions free and the cell held: 42.8. The ions' part comes from the vibration at 237 cm⁻¹, whose kinetic energy is 74% O and 26% Zr.", "Optical vibrations at Γ, without the longitudinal shift, in cm⁻¹: 237* (×3), 563 (×3). Those marked * are infrared-active. The lowest one's kinetic energy is 74% O and 26% Zr, and the highest one's 100% O. With the field that a long polar wave brings, the highest frequency in any direction is 645 cm⁻¹, and that vibration's kinetic energy is 74% O and 26% Zr."]}, "run_times": {"this_calculation": ["Our DFT code, PBE+D3 DFPT Γ-point phonons, permittivity and Born charges with their ground state (3 atoms, 7×7×7 k-mesh, 8×8×8 k-mesh for the field's response in a reduced basis): 8 s on 4 vCPUs (Intel Xeon)."]}}